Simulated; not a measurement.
{"material": "amorphous P₀.₈Hf₀.₂O₁.₇₅N₀.₄₄ on GaN", "family": "amorphous insulators on GaN and silicon carbide", "design": {"channel": "GaN", "host": "P", "guest": "Hf", "share": 0.2, "nitrogen": 0.2}, "what": "one periodic stack of amorphous P₀.₈Hf₀.₂O₁.₇₅N₀.₄₄ and GaN(0001), with two interfaces", "formula": "Ga120Hf7H18N137O70P29", "method": "Quenched from the melt with the learned potential PET-MAD, and partly relaxed in r²SCAN with the channel's inner planes held. The barriers use this stack's line-up, HSE06 edges for the channel, and dielectric-dependent PBE0 edges for the vibrating glass. The channel is two mirrored halves, whose backs are capped with hydrogen and face each other across a gap.", "check_against_measurements": {"summary": "Barriers for holes were compared with 18 photoemission values from three groups, mostly of simple oxides on GaN. A change of insulator within one group's values was 0.63 eV off, against 1.03 eV for predicting no change, but among the metal oxides alone it was hardly better than predicting no change. Barriers for electrons failed the same check (1.6 eV off, no better than no change), and oxynitrides, the interface's own dipole and the other properties are unchecked.", "properties": {"barrier for holes": {"bar": "missed, with an error in a change of 0.63 eV, where 0.5 was allowed and predicting no change gives 1.03", "least_change_taken_as_resolved": "0.65 eV"}}, "failed": {"barrier for electrons": "an error in a change of 1.63 eV, against a bar of 0.50 and 1.60 for predicting no change"}}, "known_limit": "Against 12 measured cases on GaN and SiC, ten of this method's conduction edges were within about 0.8 eV, as often high as low. MgO's was about 3 eV too low, and that of an oxide of Al and Ti 1.5 eV too high. So a change in the barrier for electrons between insulators was no better than predicting none.", "caveats": ["By our own rule, a cell is partly crystallised if its cations' strongest Bragg peak is over half a perfect crystal's. Glassy ones have 0.15 to 0.4 of it, and some lie between.", "The hybrid's gaps of these glasses can miss those of real films by about 2 eV either way. Silica's is 9.9 eV against a measured 8.9 (Afanas'ev and Stesmans, 2000), and MgO's barriers on GaN are 2.3 eV for holes and 0.1 for electrons, against a measured 1.2 and 2.8 (Supardan and colleagues, 2019)."], "quench_ps": 13.8, "partly_crystallised": false, "strongest_bragg_peak_of_the_cations": 0.236, "barriers_ev": {"electrons": null, "holes": null}, "r2scan_gap_at_one_k_point_ev": 0.11, "largest_force_left_ev_angstrom": 0.105, "structure_from_learned_potential": {"lattice_angstrom": [[9.567, 5.524, 0.0], [-9.567, 5.524, 0.0], [0.0, 0.0, 49.607]], "sites_fractional": [["Ga", 0.0005, 0.5029, 0.5634], ["Ga", 0.1722, 0.8344, 0.5656], ["Ga", 0.9999, 0.996, 0.5668], ["Ga", 0.1635, 0.3297, 0.5664], ["Ga", 0.3331, 0.6685, 0.5667], ["Ga", 0.343, 0.1714, 0.566], ["Ga", 0.502, 0.5048, 0.567], ["Ga", 0.6669, 0.8279, 0.569], ["Ga", 0.5052, 0.0007, 0.5652], ["Ga", 0.6677, 0.3353, 0.5613], ["Ga", 0.8354, 0.6671, 0.5617], ["Ga", 0.8335, 0.17, 0.5647], ["N", 0.1689, 0.6679, 0.5519], ["N", 0.3398, 0.0044, 0.5528], ["N", 0.1697, 0.1644, 0.5547], ["N", 0.3291, 0.4983, 0.5542], ["N", 0.5035, 0.8317, 0.5536], ["N", 0.4998, 0.3387, 0.5517], ["N", 0.6663, 0.6663, 0.5515], ["N", 0.8339, 0.0007, 0.5542], ["N", 0.6687, 0.1671, 0.5511], ["N", 0.8348, 0.5003, 0.5505], ["N", 0.0084, 0.8373, 0.5517], ["N", 0.0025, 0.3357, 0.5521], ["Ga", 0.1677, 0.6674, 0.5131], ["Ga", 0.3345, 0.0008, 0.5135], ["Ga", 0.167, 0.1659, 0.5142], ["Ga", 0.3328, 0.5, 0.5142], ["Ga", 0.5012, 0.8327, 0.5141], ["Ga", 0.4991, 0.3346, 0.5129], ["Ga", 0.6654, 0.6666, 0.5131], ["Ga", 0.8326, 0.9989, 0.5143], ["Ga", 0.6669, 0.1659, 0.5125], ["Ga", 0.8338, 0.5003, 0.5119], ["Ga", 0.0021, 0.8348, 0.513], ["Ga", 0.0006, 0.3336, 0.513], ["N", 0.0, 0.5, 0.5003], ["N", 0.1667, 0.8333, 0.5003], ["N", 0.0, 0.0, 0.5003], ["N", 0.1667, 0.3333, 0.5003], ["N", 0.3333, 0.6667, 0.5003], ["N", 0.3333, 0.1667, 0.5003], ["N", 0.5, 0.5, 0.5003], ["N", 0.6667, 0.8333, 0.5003], ["N", 0.5, 0.0, 0.5003], ["N", 0.6667, 0.3333, 0.5003], ["N", 0.8333, 0.6667, 0.5003], ["N", 0.8333, 0.1667, 0.5003], ["Ga", 0.0, 0.5, 0.4609], ["Ga", 0.1667, 0.8333, 0.4609], ["Ga", 0.0, 0.0, 0.4609], ["Ga", 0.1667, 0.3333, 0.4609], ["Ga", 0.3333, 0.6667, 0.4609], ["Ga", 0.3333, 0.1667, 0.4609], ["Ga", 0.5, 0.5, 0.4609], ["Ga", 0.6667, 0.8333, 0.4609], ["Ga", 0.5, 0.0, 0.4609], ["Ga", 0.6667, 0.3333, 0.4609], ["Ga", 0.8333, 0.6667, 0.4609], ["Ga", 0.8333, 0.1667, 0.4609], ["N", 0.1667, 0.6667, 0.448], ["N", 0.3333, 1.0, 0.448], ["N", 0.1667, 0.1667, 0.448], ["N", 0.3333, 0.5, 0.448], ["N", 0.5, 0.8333, 0.448], ["N", 0.5, 0.3333, 0.448], ["N", 0.6667, 0.6667, 0.448], ["N", 0.8333, 1.0, 0.448], ["N", 0.6667, 0.1667, 0.448], ["N", 0.8333, 0.5, 0.448], ["N", 0.0, 0.8333, 0.448], ["N", 1.0, 0.3333, 0.448], ["Ga", 0.1667, 0.6667, 0.4085], ["Ga", 0.3333, 1.0, 0.4085], ["Ga", 0.1667, 0.1667, 0.4085], ["Ga", 0.3333, 0.5, 0.4085], ["Ga", 0.5, 0.8333, 0.4085], ["Ga", 0.5, 0.3333, 0.4085], ["Ga", 0.6667, 0.6667, 0.4085], ["Ga", 0.8333, 1.0, 0.4085], ["Ga", 0.6667, 0.1667, 0.4085], ["Ga", 0.8333, 0.5, 0.4085], ["Ga", 0.0, 0.8333, 0.4085], ["Ga", 1.0, 0.3333, 0.4085], ["N", 0.0, 0.5, 0.3956], ["N", 0.1667, 0.8333, 0.3956], ["N", 0.0, 0.0, 0.3956], ["N", 0.1667, 0.3333, 0.3956], ["N", 0.3333, 0.6667, 0.3956], ["N", 0.3333, 0.1667, 0.3956], ["N", 0.5, 0.5, 0.3956], ["N", 0.6667, 0.8333, 0.3956], ["N", 0.5, 0.0, 0.3956], ["N", 0.6667, 0.3333, 0.3956], ["N", 0.8333, 0.6667, 0.3956], ["N", 0.8333, 0.1667, 0.3956], ["Ga", 0.0, 0.5, 0.3562], ["Ga", 0.1667, 0.8333, 0.3562], ["Ga", 0.0, 0.0, 0.3562], ["Ga", 0.1667, 0.3333, 0.3562], ["Ga", 0.3333, 0.6667, 0.3562], ["Ga", 0.3333, 0.1667, 0.3562], ["Ga", 0.5, 0.5, 0.3562], ["Ga", 0.6667, 0.8333, 0.3562], ["Ga", 0.5, 0.0, 0.3562], ["Ga", 0.6667, 0.3333, 0.3562], ["Ga", 0.8333, 0.6667, 0.3562], ["Ga", 0.8333, 0.1667, 0.3562], ["N", 0.1667, 0.6667, 0.3433], ["N", 0.3333, 1.0, 0.3433], ["N", 0.1667, 0.1667, 0.3433], ["N", 0.3333, 0.5, 0.3433], ["N", 0.5, 0.8333, 0.3433], ["N", 0.5, 0.3333, 0.3433], ["N", 0.6667, 0.6667, 0.3433], ["N", 0.8333, 1.0, 0.3433], ["N", 0.6667, 0.1667, 0.3433], ["N", 0.8333, 0.5, 0.3433], ["N", 0.0, 0.8333, 0.3433], ["N", 1.0, 0.3333, 0.3433], ["H", 0.3333, 1.0, 0.3227], ["H", 0.1667, 0.1667, 0.3227], ["H", 0.3333, 0.5, 0.3227], ["H", 0.5, 0.8333, 0.3227], ["H", 0.6667, 0.6667, 0.3227], ["H", 0.6667, 0.1667, 0.3227], ["H", 0.8333, 0.5, 0.3227], ["H", 0.0, 0.8333, 0.3227], ["H", 1.0, 0.3333, 0.3227], ["Ga", 0.001, 0.5034, 0.0031], ["Ga", 0.1626, 0.8327, 0.0037], ["Ga", 0.9845, 0.9874, 0.9951], ["Ga", 0.1715, 0.3363, 0.9976], ["Ga", 0.3327, 0.6703, 0.0011], ["Ga", 0.3349, 0.1664, 0.9996], ["Ga", 0.5074, 0.505, 0.0003], ["Ga", 0.6607, 0.8321, 0.0033], ["Ga", 0.5006, 0.0014, 0.0021], ["Ga", 0.6667, 0.333, 0.0008], ["Ga", 0.833, 0.6764, 0.9986], ["Ga", 0.8349, 0.1653, 0.0009], ["N", 0.1657, 0.6662, 0.015], ["N", 0.3317, 0.0004, 0.0133], ["N", 0.1606, 0.1618, 0.0081], ["N", 0.3359, 0.5018, 0.0109], ["N", 0.4947, 0.8348, 0.0142], ["N", 0.4997, 0.3345, 0.0127], ["N", 0.6669, 0.6675, 0.0149], ["N", 0.831, 0.9984, 0.0131], ["N", 0.67, 0.1685, 0.0136], ["N", 0.8324, 0.5048, 0.0107], ["N", 0.9978, 0.836, 0.0133], ["N", 0.0054, 0.337, 0.0121], ["Ga", 0.1671, 0.6667, 0.0538], ["Ga", 0.3334, 0.0004, 0.053], ["Ga", 0.1647, 0.1649, 0.051], ["Ga", 0.3339, 0.5001, 0.0519], ["Ga", 0.4994, 0.8336, 0.0534], ["Ga", 0.4999, 0.3338, 0.0525], ["Ga", 0.667, 0.6663, 0.0532], ["Ga", 0.834, 0.9997, 0.0524], ["Ga", 0.6676, 0.1669, 0.0529], ["Ga", 0.8327, 0.5015, 0.0522], ["Ga", 0.9984, 0.834, 0.0524], ["Ga", 0.0012, 0.3335, 0.0525], ["N", 0.0, 0.5, 0.0653], ["N", 0.1667, 0.8333, 0.0653], ["N", 0.0, 0.0, 0.0653], ["N", 0.1667, 0.3333, 0.0653], ["N", 0.3333, 0.6667, 0.0653], ["N", 0.3333, 0.1667, 0.0653], ["N", 0.5, 0.5, 0.0653], ["N", 0.6667, 0.8333, 0.0653], ["N", 0.5, 0.0, 0.0653], ["N", 0.6667, 0.3333, 0.0653], ["N", 0.8333, 0.6667, 0.0653], ["N", 0.8333, 0.1667, 0.0653], ["Ga", 0.0, 0.5, 0.1047], ["Ga", 0.1667, 0.8333, 0.1047], ["Ga", 0.0, 0.0, 0.1047], ["Ga", 0.1667, 0.3333, 0.1047], ["Ga", 0.3333, 0.6667, 0.1047], ["Ga", 0.3333, 0.1667, 0.1047], ["Ga", 0.5, 0.5, 0.1047], ["Ga", 0.6667, 0.8333, 0.1047], ["Ga", 0.5, 0.0, 0.1047], ["Ga", 0.6667, 0.3333, 0.1047], ["Ga", 0.8333, 0.6667, 0.1047], ["Ga", 0.8333, 0.1667, 0.1047], ["N", 0.1667, 0.6667, 0.1176], ["N", 0.3333, 1.0, 0.1176], ["N", 0.1667, 0.1667, 0.1176], ["N", 0.3333, 0.5, 0.1176], ["N", 0.5, 0.8333, 0.1176], ["N", 0.5, 0.3333, 0.1176], ["N", 0.6667, 0.6667, 0.1176], ["N", 0.8333, 1.0, 0.1176], ["N", 0.6667, 0.1667, 0.1176], ["N", 0.8333, 0.5, 0.1176], ["N", 0.0, 0.8333, 0.1176], ["N", 1.0, 0.3333, 0.1176], ["Ga", 0.1667, 0.6667, 0.1571], ["Ga", 0.3333, 1.0, 0.1571], ["Ga", 0.1667, 0.1667, 0.1571], ["Ga", 0.3333, 0.5, 0.1571], ["Ga", 0.5, 0.8333, 0.1571], ["Ga", 0.5, 0.3333, 0.1571], ["Ga", 0.6667, 0.6667, 0.1571], ["Ga", 0.8333, 1.0, 0.1571], ["Ga", 0.6667, 0.1667, 0.1571], ["Ga", 0.8333, 0.5, 0.1571], ["Ga", 0.0, 0.8333, 0.1571], ["Ga", 1.0, 0.3333, 0.1571], ["N", 0.0, 0.5, 0.17], ["N", 0.1667, 0.8333, 0.17], ["N", 0.0, 0.0, 0.17], ["N", 0.1667, 0.3333, 0.17], ["N", 0.3333, 0.6667, 0.17], ["N", 0.3333, 0.1667, 0.17], ["N", 0.5, 0.5, 0.17], ["N", 0.6667, 0.8333, 0.17], ["N", 0.5, 0.0, 0.17], ["N", 0.6667, 0.3333, 0.17], ["N", 0.8333, 0.6667, 0.17], ["N", 0.8333, 0.1667, 0.17], ["Ga", 0.0, 0.5, 0.2094], ["Ga", 0.1667, 0.8333, 0.2094], ["Ga", 0.0, 0.0, 0.2094], ["Ga", 0.1667, 0.3333, 0.2094], ["Ga", 0.3333, 0.6667, 0.2094], ["Ga", 0.3333, 0.1667, 0.2094], ["Ga", 0.5, 0.5, 0.2094], ["Ga", 0.6667, 0.8333, 0.2094], ["Ga", 0.5, 0.0, 0.2094], ["Ga", 0.6667, 0.3333, 0.2094], ["Ga", 0.8333, 0.6667, 0.2094], ["Ga", 0.8333, 0.1667, 0.2094], ["N", 0.1667, 0.6667, 0.2223], ["N", 0.3333, 1.0, 0.2223], ["N", 0.1667, 0.1667, 0.2223], ["N", 0.3333, 0.5, 0.2223], ["N", 0.5, 0.8333, 0.2223], ["N", 0.5, 0.3333, 0.2223], ["N", 0.6667, 0.6667, 0.2223], ["N", 0.8333, 1.0, 0.2223], ["N", 0.6667, 0.1667, 0.2223], ["N", 0.8333, 0.5, 0.2223], ["N", 0.0, 0.8333, 0.2223], ["N", 1.0, 0.3333, 0.2223], ["H", 0.3333, 1.0, 0.2429], ["H", 0.1667, 0.1667, 0.2429], ["H", 0.3333, 0.5, 0.2429], ["H", 0.5, 0.8333, 0.2429], ["H", 0.6667, 0.6667, 0.2429], ["H", 0.6667, 0.1667, 0.2429], ["H", 0.8333, 0.5, 0.2429], ["H", 0.0, 0.8333, 0.2429], ["H", 1.0, 0.3333, 0.2429], ["O", 0.8699, 0.1964, 0.8665], ["O", 0.6567, 0.7225, 0.9237], ["O", 0.8307, 0.7743, 0.7053], ["P", 0.6248, 0.4719, 0.8101], ["Hf", 0.3602, 0.691, 0.8956], ["P", 0.4897, 0.067, 0.8955], ["O", 0.1679, 0.1026, 0.8551], ["N", 0.9792, 0.6182, 0.8604], ["P", 0.5413, 0.0177, 0.6311], ["O", 0.9859, 0.5268, 0.5994], ["N", 0.832, 0.1896, 0.8154], ["O", 0.4508, 0.9337, 0.8428], ["P", 0.6977, 0.6935, 0.6916], ["Hf", 0.1852, 0.885, 0.7814], ["N", 0.3896, 0.9017, 0.9039], ["O", 0.1941, 0.9007, 0.7393], ["O", 0.6578, 0.3271, 0.5977], ["P", 0.8012, 0.2486, 0.7859], ["O", 0.6677, 0.3377, 0.7047], ["N", 0.9081, 0.9036, 0.9599], ["O", 0.6835, 0.933, 0.8363], ["O", 0.2227, 0.9769, 0.9246], ["O", 0.2315, 0.8549, 0.6008], ["N", 0.1473, 0.6723, 0.6395], ["P", 0.8513, 0.2855, 0.8432], ["O", 0.6356, 0.1923, 0.7857], ["O", 0.1251, 0.7827, 0.9671], ["Hf", 0.9706, 0.3308, 0.9414], ["Hf", 0.7077, 0.363, 0.6642], ["P", 0.535, 0.2649, 0.6176], ["O", 0.821, 0.0328, 0.6855], ["O", 0.0392, 0.4034, 0.6344], ["O", 0.8837, 0.4988, 0.6458], ["O", 0.3903, 0.1746, 0.9631], ["N", 0.3514, 0.5458, 0.9196], ["O", 0.8759, 0.1777, 0.9648], ["P", 0.5174, 0.1635, 0.9543], ["P", 0.5089, 0.8395, 0.8401], ["P", 0.9859, 0.2624, 0.6192], ["N", 0.5181, 0.3341, 0.7973], ["O", 0.6701, 0.015, 0.6449], ["N", 0.8165, 0.7421, 0.9626], ["P", 0.7996, 0.0105, 0.8137], ["O", 0.01, 0.6769, 0.7807], ["Hf", 0.8674, 0.8858, 0.9197], ["N", 0.6588, 0.5404, 0.6741], ["O", 0.6017, 0.5092, 0.7308], ["N", 0.5499, 0.5826, 0.7124], ["O", 0.1547, 0.8516, 0.8823], ["O", 0.8458, 0.2044, 0.7623], ["N", 0.5613, 0.1718, 0.6398], ["N", 0.1663, 0.7024, 0.9219], ["O", 0.9707, 0.9502, 0.6037], ["P", 0.8041, 0.1089, 0.6636], ["O", 0.4923, 0.5191, 0.6029], ["O", 0.0995, 0.3363, 0.9125], ["O", 0.8605, 0.2249, 0.6011], ["P", 0.6492, 0.6902, 0.9539], ["O", 0.1157, 0.953, 0.8139], ["O", 0.2352, 0.5359, 0.7893], ["O", 0.1724, 0.6606, 0.826], ["O", 0.7473, 0.3297, 0.8454], ["O", 0.0088, 0.4156, 0.842], ["P", 0.9921, 0.7499, 0.8742], ["O", 0.8214, 0.4966, 0.7486], ["P", 0.5063, 0.2134, 0.7775], ["P", 0.774, 0.1342, 0.8933], ["P", 0.5657, 0.3525, 0.7232], ["P", 0.8414, 0.8084, 0.6121], ["O", 0.5072, 0.0274, 0.9644], ["O", 0.8761, 0.4136, 0.792], ["O", 0.2919, 0.6852, 0.9644], ["O", 0.9349, 0.151, 0.642], ["O", 0.6051, 0.5446, 0.8324], ["O", 0.0329, 0.0289, 0.9018], ["P", 0.4943, 0.4706, 0.6853], ["P", 0.2998, 0.672, 0.8026], ["O", 0.1801, 0.3628, 0.9576], ["O", 0.5064, 0.7639, 0.8676], ["O", 0.9667, 0.847, 0.8538], ["O", 0.829, 0.2624, 0.9123], ["O", 0.8565, 0.6897, 0.5976], ["O", 0.5247, 0.1618, 0.923], ["P", 0.0894, 0.5762, 0.8505], ["O", 0.2934, 0.2879, 0.9191], ["N", 0.6932, 0.797, 0.6054], ["O", 0.3936, 0.1933, 0.6032], ["O", 0.8193, 0.7548, 0.6411], ["O", 0.4033, 0.476, 0.6638], ["O", 0.7676, 0.5631, 0.7955], ["O", 0.0381, 0.9514, 0.7634], ["O", 0.442, 0.3263, 0.7003], ["P", 0.159, 0.6787, 0.954], ["O", 0.4032, 0.1179, 0.8807], ["O", 0.2949, 0.7916, 0.7864], ["O", 0.569, 0.3891, 0.6368], ["N", 0.402, 0.8868, 0.6394], ["O", 0.1077, 0.2717, 0.603], ["O", 0.5699, 0.0246, 0.6003], ["Hf", 0.2274, 0.1205, 0.8956], ["O", 0.9458, 0.0343, 0.8306], ["P", 0.8765, 0.5417, 0.7757], ["P", 0.0175, 0.5382, 0.6297], ["P", 0.2309, 0.8588, 0.9109], ["O", 0.6219, 0.743, 0.6724], ["O", 0.3264, 0.6894, 0.6034], ["P", 0.2453, 0.3936, 0.9269], ["O", 0.3731, 0.0773, 0.783], ["O", 0.7941, 0.0193, 0.9052], ["O", 0.9028, 0.7365, 0.8983], ["O", 0.0307, 0.5245, 0.9606], ["O", 0.8012, 0.2443, 0.6683], ["O", 0.5591, 0.5362, 0.9629], ["O", 0.654, 0.2946, 0.9632], ["Hf", 0.5951, 0.6207, 0.6354], ["P", 0.0559, 0.9901, 0.8376], ["N", 0.5104, 0.2495, 0.7466], ["P", 0.0921, 0.959, 0.7349], ["P", 0.2768, 0.7759, 0.6213], ["O", 0.599, 0.7823, 0.9679], ["N", 0.4461, 0.7273, 0.8168], ["O", 0.1947, 0.5872, 0.8719], ["N", 0.6258, 0.0902, 0.8829]]}, "structure_after_r2scan": {"lattice_angstrom": [[9.567, 5.524, 0.0], [-9.567, 5.524, 0.0], [0.0, 0.0, 49.607]], "sites_fractional": [["Ga", 0.9997, 0.5022, 0.5639], ["Ga", 0.1714, 0.8334, 0.5659], ["Ga", 0.9981, 0.994, 0.5673], ["Ga", 0.1621, 0.3279, 0.5669], ["Ga", 0.3318, 0.6675, 0.567], ["Ga", 0.3418, 0.1702, 0.5664], ["Ga", 0.5005, 0.5039, 0.5672], ["Ga", 0.6655, 0.8268, 0.5693], ["Ga", 0.5049, 0.9996, 0.5653], ["Ga", 0.6665, 0.3341, 0.5616], ["Ga", 0.8341, 0.6655, 0.5623], ["Ga", 0.8325, 0.1691, 0.565], ["N", 0.1678, 0.6671, 0.5521], ["N", 0.3391, 0.0032, 0.5531], ["N", 0.1682, 0.163, 0.5551], ["N", 0.3277, 0.4973, 0.5544], ["N", 0.5023, 0.8306, 0.5537], ["N", 0.4989, 0.3375, 0.5519], ["N", 0.6655, 0.6654, 0.5517], ["N", 0.8331, 0.9999, 0.5544], ["N", 0.6682, 0.1663, 0.5513], ["N", 0.834, 0.4993, 0.5509], ["N", 0.0068, 0.8356, 0.5521], ["N", 0.0016, 0.3348, 0.5525], ["Ga", 0.1675, 0.6673, 0.5133], ["Ga", 0.3344, 0.0007, 0.5137], ["Ga", 0.1668, 0.1658, 0.5144], ["Ga", 0.3325, 0.4998, 0.5144], ["Ga", 0.501, 0.8325, 0.5142], ["Ga", 0.499, 0.3346, 0.5131], ["Ga", 0.6654, 0.6665, 0.5133], ["Ga", 0.8325, 0.9989, 0.5145], ["Ga", 0.6669, 0.1659, 0.5127], ["Ga", 0.8338, 0.5003, 0.5122], ["Ga", 0.0019, 0.8345, 0.5133], ["Ga", 0.0006, 0.3336, 0.5133], ["N", 0.0, 0.5, 0.5003], ["N", 0.1667, 0.8333, 0.5003], ["N", 0.0, 0.0, 0.5003], ["N", 0.1667, 0.3333, 0.5003], ["N", 0.3333, 0.6667, 0.5003], ["N", 0.3333, 0.1667, 0.5003], ["N", 0.5, 0.5, 0.5003], ["N", 0.6667, 0.8333, 0.5003], ["N", 0.5, 0.0, 0.5003], ["N", 0.6667, 0.3333, 0.5003], ["N", 0.8333, 0.6667, 0.5003], ["N", 0.8333, 0.1667, 0.5003], ["Ga", 0.0, 0.5, 0.4609], ["Ga", 0.1667, 0.8333, 0.4609], ["Ga", 0.0, 0.0, 0.4609], ["Ga", 0.1667, 0.3333, 0.4609], ["Ga", 0.3333, 0.6667, 0.4609], ["Ga", 0.3333, 0.1667, 0.4609], ["Ga", 0.5, 0.5, 0.4609], ["Ga", 0.6667, 0.8333, 0.4609], ["Ga", 0.5, 0.0, 0.4609], ["Ga", 0.6667, 0.3333, 0.4609], ["Ga", 0.8333, 0.6667, 0.4609], ["Ga", 0.8333, 0.1667, 0.4609], ["N", 0.1667, 0.6667, 0.448], ["N", 0.3333, 1.0, 0.448], ["N", 0.1667, 0.1667, 0.448], ["N", 0.3333, 0.5, 0.448], ["N", 0.5, 0.8333, 0.448], ["N", 0.5, 0.3333, 0.448], ["N", 0.6667, 0.6667, 0.448], ["N", 0.8333, 1.0, 0.448], ["N", 0.6667, 0.1667, 0.448], ["N", 0.8333, 0.5, 0.448], ["N", 0.0, 0.8333, 0.448], ["N", 1.0, 0.3333, 0.448], ["Ga", 0.1667, 0.6667, 0.4085], ["Ga", 0.3333, 1.0, 0.4085], ["Ga", 0.1667, 0.1667, 0.4085], ["Ga", 0.3333, 0.5, 0.4085], ["Ga", 0.5, 0.8333, 0.4085], ["Ga", 0.5, 0.3333, 0.4085], ["Ga", 0.6667, 0.6667, 0.4085], ["Ga", 0.8333, 1.0, 0.4085], ["Ga", 0.6667, 0.1667, 0.4085], ["Ga", 0.8333, 0.5, 0.4085], ["Ga", 0.0, 0.8333, 0.4085], ["Ga", 1.0, 0.3333, 0.4085], ["N", 0.0, 0.5, 0.3956], ["N", 0.1667, 0.8333, 0.3956], ["N", 0.0, 0.0, 0.3956], ["N", 0.1667, 0.3333, 0.3956], ["N", 0.3333, 0.6667, 0.3956], ["N", 0.3333, 0.1667, 0.3956], ["N", 0.5, 0.5, 0.3956], ["N", 0.6667, 0.8333, 0.3956], ["N", 0.5, 0.0, 0.3956], ["N", 0.6667, 0.3333, 0.3956], ["N", 0.8333, 0.6667, 0.3956], ["N", 0.8333, 0.1667, 0.3956], ["Ga", 0.0, 0.5, 0.3562], ["Ga", 0.1667, 0.8333, 0.3562], ["Ga", 0.0, 0.0, 0.3562], ["Ga", 0.1667, 0.3333, 0.3562], ["Ga", 0.3333, 0.6667, 0.3562], ["Ga", 0.3333, 0.1667, 0.3562], ["Ga", 0.5, 0.5, 0.3562], ["Ga", 0.6667, 0.8333, 0.3562], ["Ga", 0.5, 0.0, 0.3562], ["Ga", 0.6667, 0.3333, 0.3562], ["Ga", 0.8333, 0.6667, 0.3562], ["Ga", 0.8333, 0.1667, 0.3562], ["N", 0.1667, 0.6667, 0.3433], ["N", 0.3333, 1.0, 0.3433], ["N", 0.1667, 0.1667, 0.3433], ["N", 0.3333, 0.5, 0.3433], ["N", 0.5, 0.8333, 0.3433], ["N", 0.5, 0.3333, 0.3433], ["N", 0.6667, 0.6667, 0.3433], ["N", 0.8333, 1.0, 0.3433], ["N", 0.6667, 0.1667, 0.3433], ["N", 0.8333, 0.5, 0.3433], ["N", 0.0, 0.8333, 0.3433], ["N", 1.0, 0.3333, 0.3433], ["H", 0.3333, 1.0, 0.3227], ["H", 0.1667, 0.1667, 0.3227], ["H", 0.3333, 0.5, 0.3227], ["H", 0.5, 0.8333, 0.3227], ["H", 0.6667, 0.6667, 0.3227], ["H", 0.6667, 0.1667, 0.3227], ["H", 0.8333, 0.5, 0.3227], ["H", 0.0, 0.8333, 0.3227], ["H", 1.0, 0.3333, 0.3227], ["Ga", 0.0015, 0.5023, 0.0024], ["Ga", 0.1622, 0.8316, 0.0037], ["Ga", 0.9848, 0.9865, 0.9947], ["Ga", 0.1709, 0.3354, 0.9965], ["Ga", 0.3324, 0.6703, 0.0006], ["Ga", 0.3347, 0.1654, 0.9993], ["Ga", 0.5074, 0.5047, 0.0002], ["Ga", 0.6608, 0.8311, 0.0028], ["Ga", 0.5005, 0.0009, 0.0019], ["Ga", 0.6656, 0.3318, 0.0003], ["Ga", 0.8333, 0.6757, 0.9988], ["Ga", 0.8351, 0.1656, 0.0007], ["N", 0.1654, 0.6651, 0.0151], ["N", 0.3315, 0.9996, 0.0134], ["N", 0.1613, 0.1619, 0.0082], ["N", 0.3355, 0.5014, 0.0107], ["N", 0.495, 0.8344, 0.0141], ["N", 0.4994, 0.3341, 0.0127], ["N", 0.6668, 0.667, 0.0151], ["N", 0.8305, 0.9979, 0.0129], ["N", 0.6699, 0.1684, 0.0137], ["N", 0.8323, 0.5032, 0.0108], ["N", 0.9979, 0.8357, 0.0136], ["N", 0.0062, 0.3367, 0.0123], ["Ga", 0.1669, 0.6665, 0.0536], ["Ga", 0.3333, 0.0003, 0.0528], ["Ga", 0.1646, 0.165, 0.0506], ["Ga", 0.3335, 0.4998, 0.0515], ["Ga", 0.4993, 0.8334, 0.0531], ["Ga", 0.4999, 0.3337, 0.0523], ["Ga", 0.6669, 0.6664, 0.0533], ["Ga", 0.8339, 0.9996, 0.0522], ["Ga", 0.6677, 0.167, 0.0528], ["Ga", 0.8327, 0.5013, 0.0519], ["Ga", 0.9984, 0.834, 0.0524], ["Ga", 0.0015, 0.3336, 0.0522], ["N", 0.0, 0.5, 0.0653], ["N", 0.1667, 0.8333, 0.0653], ["N", 0.0, 0.0, 0.0653], ["N", 0.1667, 0.3333, 0.0653], ["N", 0.3333, 0.6667, 0.0653], ["N", 0.3333, 0.1667, 0.0653], ["N", 0.5, 0.5, 0.0653], ["N", 0.6667, 0.8333, 0.0653], ["N", 0.5, 0.0, 0.0653], ["N", 0.6667, 0.3333, 0.0653], ["N", 0.8333, 0.6667, 0.0653], ["N", 0.8333, 0.1667, 0.0653], ["Ga", 0.0, 0.5, 0.1047], ["Ga", 0.1667, 0.8333, 0.1047], ["Ga", 0.0, 0.0, 0.1047], ["Ga", 0.1667, 0.3333, 0.1047], ["Ga", 0.3333, 0.6667, 0.1047], ["Ga", 0.3333, 0.1667, 0.1047], ["Ga", 0.5, 0.5, 0.1047], ["Ga", 0.6667, 0.8333, 0.1047], ["Ga", 0.5, 0.0, 0.1047], ["Ga", 0.6667, 0.3333, 0.1047], ["Ga", 0.8333, 0.6667, 0.1047], ["Ga", 0.8333, 0.1667, 0.1047], ["N", 0.1667, 0.6667, 0.1176], ["N", 0.3333, 1.0, 0.1176], ["N", 0.1667, 0.1667, 0.1176], ["N", 0.3333, 0.5, 0.1176], ["N", 0.5, 0.8333, 0.1176], ["N", 0.5, 0.3333, 0.1176], ["N", 0.6667, 0.6667, 0.1176], ["N", 0.8333, 1.0, 0.1176], ["N", 0.6667, 0.1667, 0.1176], ["N", 0.8333, 0.5, 0.1176], ["N", 0.0, 0.8333, 0.1176], ["N", 1.0, 0.3333, 0.1176], ["Ga", 0.1667, 0.6667, 0.1571], ["Ga", 0.3333, 1.0, 0.1571], ["Ga", 0.1667, 0.1667, 0.1571], ["Ga", 0.3333, 0.5, 0.1571], ["Ga", 0.5, 0.8333, 0.1571], ["Ga", 0.5, 0.3333, 0.1571], ["Ga", 0.6667, 0.6667, 0.1571], ["Ga", 0.8333, 1.0, 0.1571], ["Ga", 0.6667, 0.1667, 0.1571], ["Ga", 0.8333, 0.5, 0.1571], ["Ga", 0.0, 0.8333, 0.1571], ["Ga", 1.0, 0.3333, 0.1571], ["N", 0.0, 0.5, 0.17], ["N", 0.1667, 0.8333, 0.17], ["N", 0.0, 0.0, 0.17], ["N", 0.1667, 0.3333, 0.17], ["N", 0.3333, 0.6667, 0.17], ["N", 0.3333, 0.1667, 0.17], ["N", 0.5, 0.5, 0.17], ["N", 0.6667, 0.8333, 0.17], ["N", 0.5, 0.0, 0.17], ["N", 0.6667, 0.3333, 0.17], ["N", 0.8333, 0.6667, 0.17], ["N", 0.8333, 0.1667, 0.17], ["Ga", 0.0, 0.5, 0.2094], ["Ga", 0.1667, 0.8333, 0.2094], ["Ga", 0.0, 0.0, 0.2094], ["Ga", 0.1667, 0.3333, 0.2094], ["Ga", 0.3333, 0.6667, 0.2094], ["Ga", 0.3333, 0.1667, 0.2094], ["Ga", 0.5, 0.5, 0.2094], ["Ga", 0.6667, 0.8333, 0.2094], ["Ga", 0.5, 0.0, 0.2094], ["Ga", 0.6667, 0.3333, 0.2094], ["Ga", 0.8333, 0.6667, 0.2094], ["Ga", 0.8333, 0.1667, 0.2094], ["N", 0.1667, 0.6667, 0.2223], ["N", 0.3333, 1.0, 0.2223], ["N", 0.1667, 0.1667, 0.2223], ["N", 0.3333, 0.5, 0.2223], ["N", 0.5, 0.8333, 0.2223], ["N", 0.5, 0.3333, 0.2223], ["N", 0.6667, 0.6667, 0.2223], ["N", 0.8333, 1.0, 0.2223], ["N", 0.6667, 0.1667, 0.2223], ["N", 0.8333, 0.5, 0.2223], ["N", 0.0, 0.8333, 0.2223], ["N", 1.0, 0.3333, 0.2223], ["H", 0.3333, 1.0, 0.2429], ["H", 0.1667, 0.1667, 0.2429], ["H", 0.3333, 0.5, 0.2429], ["H", 0.5, 0.8333, 0.2429], ["H", 0.6667, 0.6667, 0.2429], ["H", 0.6667, 0.1667, 0.2429], ["H", 0.8333, 0.5, 0.2429], ["H", 0.0, 0.8333, 0.2429], ["H", 1.0, 0.3333, 0.2429], ["O", 0.8651, 0.1801, 0.8663], ["O", 0.657, 0.7172, 0.924], ["O", 0.8085, 0.7619, 0.7086], ["P", 0.6123, 0.4375, 0.8152], ["Hf", 0.3604, 0.6851, 0.8942], ["P", 0.4849, 0.055, 0.8954], ["O", 0.1563, 0.0868, 0.8539], ["N", 0.9737, 0.6035, 0.8621], ["P", 0.5362, 0.0146, 0.6313], ["O", 0.9811, 0.5222, 0.6], ["N", 0.8244, 0.1755, 0.8154], ["O", 0.435, 0.9035, 0.8466], ["P", 0.6804, 0.6823, 0.6932], ["Hf", 0.1817, 0.8711, 0.779], ["N", 0.3835, 0.8917, 0.9048], ["O", 0.1875, 0.854, 0.7377], ["O", 0.6565, 0.3241, 0.5981], ["P", 0.8005, 0.2395, 0.7849], ["O", 0.6649, 0.3342, 0.706], ["N", 0.908, 0.9001, 0.9599], ["O", 0.674, 0.9208, 0.8359], ["O", 0.2184, 0.9725, 0.9235], ["O", 0.2214, 0.8491, 0.6016], ["N", 0.1443, 0.6671, 0.6403], ["P", 0.8461, 0.2712, 0.8429], ["O", 0.6354, 0.176, 0.7827], ["O", 0.1191, 0.7785, 0.9678], ["Hf", 0.9709, 0.3306, 0.9402], ["Hf", 0.7038, 0.3593, 0.6646], ["P", 0.5335, 0.2632, 0.6177], ["O", 0.8136, 0.0302, 0.6864], ["O", 0.0328, 0.3983, 0.6353], ["O", 0.8801, 0.4964, 0.6464], ["O", 0.3879, 0.1702, 0.9632], ["N", 0.347, 0.5444, 0.9204], ["O", 0.8763, 0.1837, 0.9649], ["P", 0.5149, 0.1596, 0.9538], ["P", 0.5011, 0.8188, 0.8402], ["P", 0.9813, 0.2579, 0.6197], ["N", 0.5185, 0.3097, 0.7986], ["O", 0.6639, 0.011, 0.6455], ["N", 0.8157, 0.742, 0.9637], ["P", 0.7882, 0.9976, 0.8125], ["O", 0.9972, 0.6664, 0.7845], ["Hf", 0.8694, 0.8824, 0.9191], ["N", 0.6503, 0.5327, 0.6755], ["O", 0.5777, 0.4928, 0.7319], ["N", 0.5277, 0.5665, 0.713], ["O", 0.1514, 0.8442, 0.8815], ["O", 0.8598, 0.2025, 0.7626], ["N", 0.5572, 0.1694, 0.6403], ["N", 0.1541, 0.6966, 0.9222], ["O", 0.9651, 0.9459, 0.6042], ["P", 0.7982, 0.1049, 0.6641], ["O", 0.4887, 0.5151, 0.6032], ["O", 0.098, 0.3291, 0.9119], ["O", 0.8557, 0.2198, 0.6018], ["P", 0.6498, 0.6879, 0.9539], ["O", 0.1052, 0.9438, 0.8114], ["O", 0.2218, 0.5147, 0.7906], ["O", 0.1652, 0.6471, 0.8268], ["O", 0.7413, 0.3128, 0.8471], ["O", 0.0032, 0.4011, 0.843], ["P", 0.9883, 0.7404, 0.8734], ["O", 0.7904, 0.4902, 0.7547], ["P", 0.5019, 0.1969, 0.7762], ["P", 0.773, 0.126, 0.8931], ["P", 0.5546, 0.3429, 0.7229], ["P", 0.8361, 0.8048, 0.6127], ["O", 0.5065, 0.0253, 0.9647], ["O", 0.8708, 0.4006, 0.7935], ["O", 0.2891, 0.6875, 0.9647], ["O", 0.9301, 0.1473, 0.6429], ["O", 0.577, 0.4871, 0.8394], ["O", 0.0358, 0.0293, 0.9028], ["P", 0.4827, 0.4585, 0.6852], ["P", 0.29, 0.6538, 0.8025], ["O", 0.1766, 0.3553, 0.9572], ["O", 0.5081, 0.7424, 0.8673], ["O", 0.9627, 0.8323, 0.8522], ["O", 0.8286, 0.2563, 0.9117], ["O", 0.8478, 0.6837, 0.5985], ["O", 0.5206, 0.155, 0.9229], ["P", 0.0831, 0.5623, 0.8509], ["O", 0.294, 0.2847, 0.9179], ["N", 0.6874, 0.7935, 0.6059], ["O", 0.3917, 0.193, 0.6036], ["O", 0.8145, 0.7539, 0.6418], ["O", 0.3939, 0.4619, 0.6632], ["O", 0.7629, 0.5436, 0.8047], ["O", 0.0534, 0.943, 0.7576], ["O", 0.4339, 0.3116, 0.6996], ["P", 0.1548, 0.6774, 0.9538], ["O", 0.4005, 0.1074, 0.8804], ["O", 0.2868, 0.7733, 0.7867], ["O", 0.5692, 0.3887, 0.6369], ["N", 0.3956, 0.8852, 0.6399], ["O", 0.1042, 0.2689, 0.6038], ["O", 0.5652, 0.0212, 0.6007], ["Hf", 0.2267, 0.118, 0.8931], ["O", 0.9315, 0.0163, 0.8304], ["P", 0.8612, 0.5322, 0.7806], ["P", 0.0133, 0.5337, 0.6301], ["P", 0.2243, 0.852, 0.9103], ["O", 0.6103, 0.7337, 0.6733], ["O", 0.3229, 0.6887, 0.6037], ["P", 0.2447, 0.3889, 0.9259], ["O", 0.3718, 0.0565, 0.7822], ["O", 0.795, 0.0144, 0.9063], ["O", 0.9024, 0.7338, 0.8979], ["O", 0.0298, 0.5208, 0.9614], ["O", 0.7959, 0.2406, 0.669], ["O", 0.5622, 0.5344, 0.9634], ["O", 0.6504, 0.2915, 0.9631], ["Hf", 0.5918, 0.6122, 0.6358], ["P", 0.0459, 0.9765, 0.8354], ["N", 0.4956, 0.2377, 0.7464], ["P", 0.0936, 0.9178, 0.7294], ["P", 0.2713, 0.7729, 0.6216], ["O", 0.5959, 0.7774, 0.968], ["N", 0.4364, 0.7073, 0.817], ["O", 0.1885, 0.5748, 0.8728], ["N", 0.6221, 0.0762, 0.8842]]}, "definitions": "The barrier for holes is the channel's valence edge less the insulator's, and that for electrons is the insulator's conduction edge less the channel's. By our own rule, the glass's valence edge passes over one filled level for every 20 anions, which in oxides usually puts it 0.2 to 0.7 eV under the highest, and with nitrogen can put it further. Its conduction edge passes over up to as many empty levels that are spread over fewer than ten atoms.", "notes_on_the_results": {"why_null": "Most of this design's stacks have no gap, so charge can cross their interfaces and pin the line-up. The mean barriers are left null, as are those of each stack with no gap."}, "run_times": ["r²SCAN and HSE06 on the channel's crystal (4 atoms): 11 s on 16 vCPUs (Intel Xeon).", "melt, quench and vibrations of the glass with PET-MAD, 6 runs (111 atoms): 1,717 to 2,786 s each on 4 vCPUs (AMD EPYC).", "r²SCAN relaxation of the glass in the DFT code, 4 runs (111 atoms): 376 to 580 s each on 16 vCPUs (AMD EPYC).", "levels of the glass in the DFT code, once with HSE06 and twice with dielectric-dependent PBE0, 4 runs (111 atoms): 298 to 375 s each on 16 vCPUs (AMD EPYC, Intel Xeon).", "r²SCAN relaxation of the glass in the DFT code, with no result, 2 runs: 558 to 807 s each on 16 vCPUs (AMD EPYC).", "melt and quench of the insulator on the channel with PET-MAD, 10 runs (291 atoms): 1,017 to 2,329 s each on 16 vCPUs (AMD EPYC).", "r²SCAN relaxation of the stack in the DFT code, 10 runs (381 atoms): 634 to 2,368 s each on 16 vCPUs (Intel Xeon)."]}